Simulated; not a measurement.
{"material": "amorphous SiO₂/largely crystalline HfO₂ with an oxide layer of 75% Sm and 25% Ta", "family": "dipole layers between amorphous silica and largely crystalline hafnia", "design": {"dopant": "Sm", "codopant": "Ta", "share": 25}, "added_cations_1e14_per_cm2": {"Sm": 5.44, "Ta": 1.81}, "method": "Learned potentials made this structure. NEP89 quenched the two films, and PET-MAD relaxed them, and then, with every mass set to 25 u, melted the middle of the stack at 5000 K, held it at 3200 K for 4.5 ps, cooled it to 1400 K in 9 ps and then to 100 K, and relaxed it. r²SCAN in our DFT code at 500 eV (PAW, Γ point, dipole correction) then relaxed it for up to 12 steps, towards 0.12 eV/Å. Atoms tagged 0 stayed where the potentials put them, and those tagged 2 moved as one body. The undoped stacks' and crystalline oxides' values were calculated beforehand in our DFT code, with the same PAW files. A threshold shift is the vacuum step of a blank, which is the same stack with a layer of HfO₂, less this stack's. The learned potential is poor for open 4f shells, so it melted Y in place of Sm, and only the DFT relaxation tells the two apart. There Sm is trivalent, with its 4f electrons held in the core, so their levels are left out of the gap.", "check_against_measurements": "This method missed its check: for six elements, differences between mean shifts were 0.32 V off, where 0.25 was allowed and predicting no change gives 0.44. That supports a large change's direction, and not its size. The other quantities are unchecked. No measured shift was compared for Sm.", "limits": "There is no silicon channel, gate metal or fixed charge, and the layer was put at the interface by hand. The potentials have no explicit long-range electrostatics. PET-MAD's energies favour large dipoles more than r²SCAN's do, so it probably exaggerates differences between layers. The slab's free faces can set its gap. The melt's height is fixed by an assumed volume for each oxide, which the added thickness mostly repeats.", "note": "This is one small glass. Its step scatters from glass to glass by 0.6 to 1.2 V, depending on the layer, so only the mean of many is a prediction. A state's shares are as our DFT code divides it among the atoms, and another division would give other shares.", "caution": "Some of these results are doubtful; see the notes after them.", "zero_of_the_shifts": "The blank only adds HfO₂ to HfO₂, which should shift nothing, yet its vacuum step lies 0.26 ± 0.05 V from that of the stack with no layer, for an unknown cause. So the zero of these shifts is unsure by about that much, and those from the blank were mostly more negative than the measured ones.", "threshold_shift_of_all_cells_V": {"mean": -0.351, "standard_error": 0.07, "cells": 128, "mean_from_the_stack_with_no_layer": -0.087}, "r2SCAN": {"vacuum_step_hafnia_less_silica_eV": -2.593, "slab_gap_eV": 3.502, "highest_filled_state_shares": {"Si": 0.03, "O": 0.96, "Hf": 0.0, "Ta": 0.0, "Sm": 0.01}, "lowest_empty_state_shares": {"Si": 0.0, "O": 0.4, "Hf": 0.6, "Ta": 0.0, "Sm": 0.0}, "threshold_shift_V": 0.752, "largest_force_left_eV_per_angstrom": 0.118, "dopants": {"Sm": {"effective_coordination_number": 5.59, "oxygen_bond_angstrom": 2.338, "share_of_its_oxygens_on_Si": 0.52, "share_of_its_oxygens_on_Hf": 0.48}, "Ta": {"effective_coordination_number": 4.86, "oxygen_bond_angstrom": 1.931, "share_of_its_oxygens_on_Si": 0.45, "share_of_its_oxygens_on_Hf": 0.36}}, "Si_O_Si_bridges": 40, "oxygens_on_one_Si": 16, "O_O_bonds": 0}, "structure_from_the_learned_potentials": {"cell_angstrom": [10.5, 10.5, 30.0], "elements": "Si O O O O Si Si O O O Si O Si O O Si Si O Si Si O O O O O O O Si O O Si O O O O O O O Si O Si Si O O Si O Si O O O O Si O O O O Si O O O Si O O Si O O Si O O Si Si Si O O O O Hf O O Hf Hf O O O O O Hf O O O O O Hf O O O Hf O O O O O O Hf O O Hf Hf Hf O O O O O Hf O O Hf Hf Hf O O Hf O O Hf O O O O Hf Hf O O Hf O Hf O Hf Hf O Hf Hf O Ta Sm O Ta Sm Sm O Sm O O O O O O O O Sm O O Sm O O", "tags": "1111101001001000110101010100110100111100100110101001001000011110010110111121112112111211121211222122111121221212211111122222212121221122221222221111111111111111111111", "positions_angstrom": [[8.278, 1.236, 17.094], [6.876, 10.272, 13.636], [3.688, 7.826, 12.15], [8.292, 8.951, 15.381], [8.947, 4.492, 13.33], [1.683, 9.349, 6.186], [9.144, 6.931, 9.884], [3.358, 4.165, 8.781], [4.925, 0.256, 5.943], [5.696, 8.776, 15.737], [9.61, 0.079, 6.37], [5.833, 0.377, 8.41], [10.492, 10.049, 15.561], [0.012, 7.313, 9.062], [5.95, 8.423, 5.614], [5.747, 9.278, 8.68], [7.668, 2.182, 10.219], [1.694, 3.17, 12.385], [7.364, 8.308, 6.458], [4.748, 2.466, 11.057], [2.105, 6.207, 8.029], [8.579, 8.243, 10.599], [8.967, 1.576, 6.192], [7.273, 2.422, 13.31], [4.511, 8.769, 7.735], [5.427, 8.72, 10.17], [7.072, 8.589, 8.041], [4.584, 9.181, 6.14], [7.537, 0.777, 11.234], [2.381, 0.065, 12.232], [1.116, 0.447, 8.491], [2.896, 5.505, 13.124], [8.209, 4.13, 6.882], [3.106, 8.949, 5.463], [6.973, 0.54, 16.272], [9.545, 0.703, 16.305], [6.137, 2.737, 10.228], [5.128, 1.37, 12.226], [8.014, 2.541, 7.114], [8.266, 6.064, 8.782], [6.9, 9.699, 15.235], [0.682, 6.831, 7.657], [0.907, 7.991, 6.579], [9.808, 1.888, 13.239], [6.66, 1.081, 12.634], [1.533, 2.036, 8.476], [8.766, 2.969, 12.772], [8.243, 2.182, 8.686], [1.905, 5.149, 10.72], [2.145, 10.183, 7.498], [6.48, 2.259, 6.706], [1.813, 9.637, 11.089], [10.131, 0.107, 7.927], [10.202, 5.732, 7.001], [0.431, 6.215, 13.33], [7.892, 6.78, 6.289], [8.597, 5.654, 7.233], [3.987, 2.076, 7.516], [8.492, 9.428, 6.05], [8.625, 7.112, 13.401], [2.642, 4.347, 12.009], [3.895, 6.512, 9.828], [8.641, 3.086, 11.131], [5.31, 1.259, 7.147], [0.48, 10.253, 5.492], [3.621, 1.864, 10.066], [3.064, 2.584, 8.714], [0.908, 10.495, 10.038], [2.843, 8.941, 10.045], [2.675, 5.5, 9.349], [4.016, 7.953, 10.554], [9.477, 5.895, 12.698], [8.6, 0.582, 18.625], [5.638, 8.415, 18.577], [2.006, 9.466, 22.724], [7.157, 8.089, 20.71], [5.388, 7.018, 20.411], [1.883, 0.715, 18.729], [9.005, 9.466, 22.722], [7.192, 9.509, 19.304], [1.982, 7.048, 20.368], [3.756, 9.14, 24.536], [5.354, 5.833, 18.762], [3.73, 8.147, 20.434], [0.207, 0.672, 20.772], [2.002, 1.494, 22.522], [1.888, 7.164, 16.762], [0.25, 5.688, 20.775], [3.771, 0.424, 20.785], [5.505, 4.215, 22.722], [7.312, 0.304, 20.898], [9.006, 4.218, 22.726], [3.715, 4.375, 19.188], [8.79, 8.438, 18.796], [3.755, 1.448, 24.476], [0.254, 6.7, 24.487], [3.757, 0.079, 23.006], [0.326, 5.924, 16.796], [7.256, 6.698, 24.482], [2.006, 4.218, 22.721], [1.373, 0.413, 15.773], [5.647, 3.335, 18.944], [3.742, 5.635, 20.887], [5.527, 1.823, 20.471], [0.258, 3.888, 24.535], [9.404, 3.27, 19.439], [5.505, 7.994, 24.112], [0.254, 0.081, 23.007], [7.524, 4.243, 19.235], [7.254, 3.889, 24.537], [3.521, 3.283, 17.504], [0.254, 9.142, 24.535], [9.003, 1.495, 22.525], [0.147, 8.712, 16.523], [5.559, 7.108, 16.94], [8.967, 5.657, 18.76], [0.961, 8.414, 11.87], [8.925, 1.648, 20.468], [9.06, 6.972, 20.346], [9.005, 7.995, 24.113], [9.006, 6.746, 22.528], [3.757, 6.698, 24.484], [5.505, 2.743, 24.112], [5.503, 1.494, 22.526], [0.255, 1.448, 24.478], [0.348, 4.557, 18.496], [7.254, 9.14, 24.536], [1.705, 3.511, 19.667], [5.503, 6.742, 22.529], [7.287, 5.54, 20.793], [9.005, 2.743, 24.111], [2.004, 7.996, 24.116], [7.292, 2.854, 20.739], [3.852, 2.916, 20.627], [0.256, 5.333, 23.013], [5.506, 9.465, 22.72], [3.756, 5.332, 23.011], [7.256, 1.447, 24.483], [2.101, 1.739, 20.442], [7.256, 5.33, 23.01], [2.004, 6.746, 22.531], [2.006, 2.743, 24.108], [7.257, 0.081, 23.009], [3.755, 3.889, 24.536], [2.086, 7.211, 13.094], [5.4, 2.139, 17.076], [2.142, 7.809, 14.822], [2.239, 1.948, 16.673], [8.986, 9.107, 12.477], [9.03, 6.936, 15.706], [3.822, 0.724, 16.977], [1.405, 1.419, 13.507], [2.122, 5.807, 18.702], [7.694, 2.707, 17.356], [3.751, 6.531, 16.559], [10.392, 9.859, 13.991], [2.705, 2.522, 15.043], [2.067, 8.39, 18.385], [0.761, 3.077, 17.219], [0.3, 8.2, 20.409], [3.76, 9.862, 18.77], [9.464, 5.876, 11.097], [4.17, 3.845, 11.646], [0.221, 9.615, 18.718], [7.16, 6.188, 16.38], [5.749, 0.618, 18.849]]}, "structure_after_r2SCAN": {"cell_angstrom": [10.5, 10.5, 30.0], "elements": "Si O O O O Si Si O O O Si O Si O O Si Si O Si Si O O O O O O O Si O O Si O O O O O O O Si O Si Si O O Si O Si O O O O Si O O O O Si O O O Si O O Si O O Si O O Si Si Si O O O O Hf O O Hf Hf O O O O O Hf O O O O O Hf O O O Hf O O O O O O Hf O O Hf Hf Hf O O O O O Hf O O Hf Hf Hf O O Hf O O Hf O O O O Hf Hf O O Hf O Hf O Hf Hf O Hf Hf O Ta Sm O Ta Sm Sm O Sm O O O O O O O O Sm O O Sm O O", "tags": "1111101001001000110101010100110100111100100110101001001000011110010110111121112112111211121211222122111121221212211111122222212121221122221222221111111111111111111111", "positions_angstrom": [[8.514, 1.435, 16.828], [6.836, 10.38, 13.546], [3.692, 7.678, 12.05], [8.395, 9.027, 15.074], [9.062, 4.478, 13.318], [1.683, 9.349, 6.186], [9.146, 6.931, 9.868], [3.358, 4.165, 8.781], [4.925, 0.256, 5.943], [5.816, 8.936, 15.65], [9.61, 0.079, 6.37], [5.833, 0.377, 8.41], [10.766, 10.116, 15.4], [0.012, 7.313, 9.062], [5.95, 8.423, 5.614], [5.747, 9.278, 8.68], [7.645, 2.263, 10.188], [1.58, 3.177, 12.067], [7.364, 8.308, 6.458], [4.739, 2.583, 11.032], [2.105, 6.207, 8.029], [8.556, 8.238, 10.563], [8.967, 1.576, 6.192], [7.288, 2.5, 13.304], [4.511, 8.769, 7.735], [5.428, 8.713, 10.169], [7.072, 8.589, 8.041], [4.584, 9.181, 6.14], [7.475, 0.869, 11.179], [2.559, -0.085, 12.108], [1.116, 0.447, 8.491], [2.694, 5.438, 13.187], [8.209, 4.13, 6.882], [3.106, 8.949, 5.463], [7.195, 0.654, 16.125], [9.754, 0.703, 16.146], [6.128, 2.868, 10.216], [5.105, 1.531, 12.242], [8.014, 2.541, 7.114], [8.266, 6.064, 8.782], [7.026, 9.825, 15.111], [0.682, 6.831, 7.657], [0.907, 7.991, 6.579], [9.782, 1.818, 13.161], [6.639, 1.193, 12.58], [1.533, 2.036, 8.476], [8.807, 2.98, 12.734], [8.243, 2.182, 8.686], [1.902, 5.326, 10.742], [2.145, 10.183, 7.498], [6.48, 2.259, 6.706], [1.871, 9.538, 10.989], [10.131, 0.107, 7.927], [10.202, 5.732, 7.001], [0.294, 6.423, 13.454], [7.892, 6.78, 6.289], [8.597, 5.654, 7.233], [3.987, 2.076, 7.516], [8.492, 9.428, 6.05], [8.446, 7.064, 13.291], [2.564, 4.382, 11.961], [3.99, 6.436, 9.739], [8.632, 3.142, 11.108], [5.31, 1.259, 7.147], [0.48, 10.253, 5.492], [3.638, 1.899, 10.075], [3.064, 2.584, 8.714], [0.947, 10.474, 10.035], [2.839, 8.797, 9.927], [2.675, 5.5, 9.349], [4.049, 7.868, 10.465], [9.433, 5.93, 12.673], [8.816, 0.949, 18.415], [5.932, 8.64, 18.371], [2.251, 9.884, 22.458], [7.4, 8.489, 20.527], [5.632, 7.392, 20.186], [2.205, 1.089, 18.45], [9.25, 9.884, 22.456], [7.421, 9.848, 19.081], [2.226, 7.402, 20.101], [4.002, 9.558, 24.271], [5.633, 6.094, 18.614], [3.974, 8.501, 20.197], [0.453, 1.091, 20.499], [2.247, 1.912, 22.256], [2.126, 7.314, 16.597], [0.484, 6.052, 20.543], [4.035, 0.789, 20.529], [5.75, 4.633, 22.457], [7.559, 0.706, 20.651], [9.251, 4.636, 22.46], [3.955, 4.702, 18.903], [8.995, 8.777, 18.548], [4.0, 1.865, 24.211], [0.5, 7.118, 24.221], [4.002, 0.497, 22.74], [0.631, 6.019, 16.553], [7.501, 7.116, 24.216], [2.252, 4.636, 22.455], [1.611, 0.507, 15.719], [5.895, 3.635, 18.546], [3.969, 5.989, 20.625], [5.786, 2.163, 20.144], [0.503, 4.306, 24.27], [9.56, 3.661, 19.137], [5.75, 8.412, 23.847], [0.5, 0.499, 22.741], [7.693, 4.689, 18.927], [7.499, 4.306, 24.272], [3.667, 3.621, 17.213], [0.5, 9.56, 24.27], [9.248, 1.912, 22.26], [0.337, 8.768, 16.328], [5.773, 7.245, 16.786], [9.227, 6.05, 18.472], [0.986, 8.357, 11.765], [9.14, 2.055, 20.198], [9.31, 7.34, 20.08], [9.25, 8.412, 23.847], [9.252, 7.164, 22.262], [4.002, 7.116, 24.219], [5.75, 3.161, 23.846], [5.748, 1.911, 22.26], [0.5, 1.866, 24.213], [0.568, 4.797, 18.255], [7.499, 9.558, 24.271], [1.934, 3.839, 19.449], [5.748, 7.159, 22.263], [7.553, 5.937, 20.523], [9.251, 3.161, 23.846], [2.25, 8.413, 23.85], [7.492, 3.263, 20.42], [4.125, 3.27, 20.314], [0.501, 5.751, 22.747], [5.752, 9.883, 22.454], [4.002, 5.75, 22.745], [7.501, 1.865, 24.217], [2.373, 2.076, 20.182], [7.501, 5.748, 22.745], [2.249, 7.164, 22.266], [2.251, 3.161, 23.842], [7.502, 0.499, 22.743], [4.0, 4.307, 24.27], [2.077, 7.226, 13.018], [5.677, 2.632, 16.517], [2.345, 7.935, 14.674], [2.438, 2.218, 16.435], [8.943, 9.178, 12.464], [9.228, 6.954, 15.552], [4.127, 1.115, 16.609], [1.515, 1.402, 13.285], [2.337, 6.103, 18.482], [8.008, 2.943, 16.9], [3.991, 6.63, 16.423], [10.653, 9.886, 13.847], [2.749, 2.73, 14.746], [2.309, 8.645, 18.142], [0.914, 3.238, 17.032], [0.54, 8.563, 20.164], [4.054, 10.176, 18.401], [9.518, 5.886, 11.082], [4.115, 3.938, 11.64], [0.456, 10.002, 18.421], [7.299, 6.138, 16.374], [6.022, 0.908, 18.591]]}, "notes_on_the_results": {"known_limit": "Where our DFT code holds a lanthanide's 4f shell in the core, it uses pslibrary's PAW files with an added f projector. That projector was set by agreement with VASP, so a repeat in VASP isn't wholly independent. "}, "run_times": ["melt and quench of 2 cells with the learned potential PET-MAD, 64 runs (166 atoms): 3,091 to 5,809 s each on 4 vCPUs (AMD EPYC, Intel Xeon).", "r²SCAN relaxation in our DFT code, 128 runs (166 atoms): 147 to 1,119 s each on 16 vCPUs (AMD EPYC, Intel Xeon).", "HSE06 single point in our DFT code, 4 runs (166 atoms): 480 to 665 s each on 16 vCPUs (AMD EPYC)."]}